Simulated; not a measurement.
{"formula": "CaYAu3", "space_group": "Cmcm", "property": "electric field gradients and quadrupole couplings", "method": {"name": "r²SCAN", "program": "dft", "known_error": "These runs use's own PAW data, which differ from the ground state's."}, "notes": ["The gradients are for atoms at rest. Vzz is the tensor's principal value of largest size. A coupling is the size of eQVzz/h, for the isotope's tabulated quadrupole moment Q (Stone, IAEA, INDC(NDS)-0833, 2021). A site's number counts its element's sites in the structure's order.", "Spin–orbit coupling is left out, which can move the gradients at and beside Au. In our tests it moved some heavy elements' by next to nothing, and Bi's in Bi₂Se₃ by over half."], "caution": "Some of these results are doubtful; see the notes after them.", "structure": {"cell": {"a": 3.651, "b": 28.898, "c": 4.39}, "sites": [["Ca", "4c", 0, 0.2078, 0.25], ["Y", "4c", 0, 0.9285, 0.25], ["Au", "4c", 0, 0.3194, 0.25], ["Au", "4c", 0, 0.5268, 0.25], ["Au", "4c", 0, 0.6202, 0.25]], "relaxed_in": "r²SCAN", "starting_structure": "a guess, made by putting other elements into a known structure and scaling its cell"}, "values": {"sites": {"Ca": {"Vzz_1e21_V_per_m2": 0.07, "asymmetry": 0.46, "isotope": "43Ca", "quadrupole_coupling_size_MHz": 0.071, "highest_NQR_line_MHz": 0.015}, "Y": {"Vzz_1e21_V_per_m2": 2.84, "asymmetry": 0.2}, "Au1": {"Vzz_1e21_V_per_m2": 25.7, "asymmetry": 0.58, "Vzz_axis": "along a", "isotope": "197Au", "quadrupole_coupling_size_MHz": 339, "highest_NQR_line_MHz": 179}, "Au2": {"Vzz_1e21_V_per_m2": 32.4, "asymmetry": 0.4, "Vzz_axis": "along a", "isotope": "197Au", "quadrupole_coupling_size_MHz": 429, "highest_NQR_line_MHz": 220}, "Au3": {"Vzz_1e21_V_per_m2": 26.0, "asymmetry": 0.94, "Vzz_axis": "along a", "isotope": "197Au", "quadrupole_coupling_size_MHz": 344, "highest_NQR_line_MHz": 196}}}, "ground_state": {"method": "r²SCAN", "program": "dft", "energy_above_hull_meV_per_atom": 107, "magnetic_order": "none"}, "notes_on_the_results": {"notes": ["By Löwdin's projections in the DFT code, Au1's d orbitals hold 9.70 electrons, and dxy + dx²−y² − (dxz + dyz)/2 − dz² is −0.03, with z along the axis of Vzz; Au2's d orbitals hold 9.66 electrons, and dxy + dx²−y² − (dxz + dyz)/2 − dz² is −0.03, with z along the axis of Vzz; Au3's d orbitals hold 9.68 electrons, and dxy + dx²−y² − (dxz + dyz)/2 − dz² is −0.03, with z along the axis of Vzz. These counts move charge from anions to cations, so they compare only between sites with like neighbours, and to about 0.03 electron. A positive imbalance makes Vzz more positive, but uneven p orbitals, which aren't counted, often outweigh it.", "The gradient at Au1, Au2 and Au3 is less sure than the known error says. Those of linear gold(I) were 11 to 38% too small, and those of square-planar gold(III) up to 1.9 mm/s off, most of all where the measured one is near zero.", "At Ca and Y, a coarser mesh of k-points may change the gradient by up to a quarter, or by 0.04 × 10²¹ V/m² where it is small.", "Where the asymmetry is near 1, Vzz's sign and axis say little."]}, "run_times": {"this_property": ["r²SCAN single point with electric field gradients (10 atoms, 2,375 k-points): 1.7 min on 16 vCPUs (Intel Xeon).", "r²SCAN single point with electric field gradients on a coarser k-mesh as a check (10 atoms, 960 k-points): 3.0 min on 4 vCPUs (Intel Xeon).", "r²SCAN single point (10 atoms, 540 k-points): 19 s on 16 vCPUs (AMD EPYC).", "Together these used 44 vCPU-minutes."]}}